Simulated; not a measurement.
{"formula": "K2SnO3", "space_group": "Pnma", "property": "lattice thermal conductivity", "of": {"temperature_K": 300}, "method": {"name": "the phonons' Boltzmann equation with three-phonon, four-phonon and isotope scattering, and wave-like tunnelling between branches, on forces from r²SCAN", "program": "The DFT code, phono3py 4.13 and FourPhonon 1.3, with our own scripts for the force constants", "known_error": "In our test of r²SCAN near 300 K on 7 crystals with such strongly damped phonons, it was typically a factor of 1.4 from the measured value, and mostly too low."}, "notes": ["The conductivity is a mean over directions, for the perfect lattice as it is at 0 K, whether or not that survives to this temperature.", "The force constants were fitted to the forces in 58 randomly displaced supercells, with Born charges found by perturbation theory with r²SCAN.", "The strongest bonds set the cubic forces' share, which says little of a loosely held atom.", "The carriers' medians are weighted by the heat that each mode carries, and that of the free path needn't be the product of the other two. These medians follow whichever modes still carry the heat, so more scattering can raise them.", "The carriers' speed along a direction is only its part that way, and the figures that name no direction are of the mean.", "Branches are counted from the lowest at each wavevector.", "The phonons' mesh has 245 wavevectors, and a listed mode's share of the heat is that of all its equivalent wavevectors together. The modes nearest Γ also stand for the longer waves that the mesh misses, so their shares, and those of the lowest frequencies, depend on the mesh. The four-phonon rates are sampled at random, so the lifetime and share of a mode that is scattered mostly that way can be far off.", "Tunnelling between branches is in the conductivity, and is left out of the shares of the heat and of the medians.", "An element's sites are numbered in the order in which the structure lists them.", "Wavevectors q are in the reciprocal axes of the conventional cell.", "The values leave out spin–orbit coupling.", "The remaining notes are on the crystal's structure and ground state.", "The gap in r²SCAN is typically 20 to 30% too narrow, by our tests."], "caution": "Some of these results are doubtful; see the notes after them.", "values": {"conductivity_W_per_m_K": 1.5, "conductivity_by_axis_W_per_m_K": {"a": 2.3, "b": 1.1, "c": 0.94}, "isotopically_pure_conductivity_W_per_m_K": 1.5, "conductivity_in_100_nm_grains_W_per_m_K": 1.3, "conductivity_by_axis_within_one_100_nm_grain_W_per_m_K": {"a": 2.2, "b": 1.0, "c": 0.88}, "frequency_below_which_heat_is_carried_in_100_nm_grains_cm-1": {"50%": 77, "90%": 474}, "percent_of_heat_by_the_lowest_three_branches_in_100_nm_grains": 40, "lattice_thermal_diffusivity_mm2_per_s": 0.73, "isochoric_heat_capacity_MJ_per_m3_K": 2.0, "heat_carriers": {"median_free_path_nm": 2.5, "median_speed_km_per_s": 2.3, "median_lifetime_ps": 1.3, "percent_of_heat_capacity_that_carries_half_the_heat": 3.4}, "heat_carriers_along_the_best_direction": {"median_speed_km_per_s": 2.4, "median_lifetime_ps": 0.78, "percent_of_heat_capacity_that_carries_half_the_heat": 3.8}, "heat_carriers_along_the_worst_direction": {"median_speed_km_per_s": 1.5, "median_lifetime_ps": 1.8, "percent_of_heat_capacity_that_carries_half_the_heat": 0.8}, "frequency_below_which_heat_is_carried_cm-1": {"50%": 67, "90%": 472}, "percent_of_heat_by_frequency_cm-1": {"0 to 100": 60, "100 to 200": 14, "200 to 300": 9, "300 to 400": 3, "400 to 500": 7, "500 to 600": 6, "over 600": 1}, "percent_of_heat_by_branch": {"1": 12, "2": 18, "3": 15, "4": 4, "5": 2, "6": 2, "7 to 72": 46}, "modes_that_carry_the_most_heat": [{"branch": 3, "at": "q = (0, 1/5, 0)", "equivalent_wavevectors": 2, "frequency_cm-1": 30, "speed_km_per_s": 4.3, "lifetime_ps": 14, "percent_of_heat": 3.1}, {"branch": 2, "at": "q = (1/7, 1/5, 0)", "equivalent_wavevectors": 4, "frequency_cm-1": 32, "speed_km_per_s": 3.8, "lifetime_ps": 7.3, "percent_of_heat": 2.8}, {"branch": 2, "at": "q = (1/7, 0, 0)", "equivalent_wavevectors": 2, "frequency_cm-1": 24, "speed_km_per_s": 2.8, "lifetime_ps": 16, "percent_of_heat": 2.1}, {"branch": 3, "at": "q = (1/7, 0, 1/7)", "equivalent_wavevectors": 4, "frequency_cm-1": 57, "speed_km_per_s": 4.9, "lifetime_ps": 3.4, "percent_of_heat": 2.1}, {"branch": 2, "at": "q = (0, 1/5, 0)", "equivalent_wavevectors": 2, "frequency_cm-1": 14, "speed_km_per_s": 2.2, "lifetime_ps": 35, "percent_of_heat": 2.0}, {"branch": 2, "at": "q = (1/7, 1/5, 1/7)", "equivalent_wavevectors": 8, "frequency_cm-1": 36, "speed_km_per_s": 3.1, "lifetime_ps": 4.4, "percent_of_heat": 1.9}, {"branch": 1, "at": "q = (1/7, 1/5, 0)", "equivalent_wavevectors": 4, "frequency_cm-1": 27, "speed_km_per_s": 2.6, "lifetime_ps": 10, "percent_of_heat": 1.8}, {"branch": 4, "at": "q = (1/7, 1/5, 1/7)", "equivalent_wavevectors": 8, "frequency_cm-1": 58, "speed_km_per_s": 4.0, "lifetime_ps": 2.2, "percent_of_heat": 1.5}], "heat_capacity_weighted_anharmonic_linewidth_percent_of_frequency": 5.9, "cubic_forces_at_classical_thermal_displacements_percent_of_harmonic": 18, "four_phonon_percent_of_heat_carrying_phonons_scattering": 19, "tunnelling_percent_of_conductivity": 27}, "structure": {"cell": {"a": 5.756, "b": 10.344, "c": 7.035}, "sites": [["K", "8d", 0.2334, 0.0879, 0.1135], ["Sn", "4c", 0.2683, 0.25, 0.6602], ["O", "4c", 0.3401, 0.25, 0.392], ["O", "8d", 0.0075, 0.1207, 0.7262]], "relaxed_in": "r²SCAN", "starting_structure": "a measured one from the Crystallography Open Database"}, "ground_state": {"method": "r²SCAN", "program": "dft", "energy_above_hull_meV_per_atom": 0, "magnetic_order": "none"}, "notes_on_the_results": {"notes": ["The conductivity would be 20% higher without four-phonon scattering, and unchanged in the relaxation-time approximation.", "Our own correction for the longest sound waves, which phono3py's mesh samples poorly, gives 8% of the conductivity.", "The grains' walls are taken to scatter every phonon. The conductivity in grains includes 0.39 W/(m K) of tunnelling, which was calculated again with the walls' scattering added to the modes' widths. The values by axis within one grain include tunnelling.", "Tunnelling isn't calculated again for the mean values without four-phonon scattering and with one isotope of each element, but is held at 0.39 W/(m K).", "By the fitted force constants, the lowest optical mode at Γ is 57 cm⁻¹, with 54% of its kinetic energy on K and 46% on O (46% on O2); and the lowest mode of the waves that double the cell, at q = (0, 1/2, 0), is 30 cm⁻¹, moving the atoms mostly along a, with 46% of its kinetic energy on Sn, 32% on K and 22% on O (17% on O2). Under 40 cm⁻¹ the fit can be off by tens of cm⁻¹, and can hide a weak instability. A mode can be low because its atoms are heavy, so these shares needn't show which atom is held most loosely.", "At 300 K its phonons are strongly damped. Heat then also shifts their frequencies, which is left out, and can change the value by a third or more.", "A separate calculation of its harmonic spectrum, by frozen waves, found no imaginary mode at its own wavevectors."]}, "run_times": {"this_property": ["Drawing of randomly displaced supercells: 3 s on 4 vCPUs (AMD EPYC).", "r²SCAN single point, 58 runs: from 7 s (72 atoms, 3 k-points) to 35 s (120 atoms, 6 k-points) on 16 vCPUs (AMD EPYC), summing to 15 min.", "r²SCAN single point, 4 runs (72 atoms, 2 k-points): 17 to 27 s each on 4 vCPUs (AMD EPYC), summing to 79 s.", "r²SCAN DFPT permittivity and Born charges with their ground state (24 atoms, 36 k-points, further k-points of its own for the field's response): 27 s on 16 vCPUs (AMD EPYC).", "phono3py and FourPhonon, phonon Boltzmann transport with three-phonon scattering and randomly sampled four-phonon processes, after a fit of force constants to given forces (24 atoms, 245 three-phonon q-points): 6.5 min on 16 vCPUs (AMD EPYC).", "Together these used 6.0 vCPU-hours."]}}